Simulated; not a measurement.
{"formula": "TiFe", "space_group": "Pm-3m", "property": "an error bar on a formation energy", "method": {"name": "BEEF-vdW's ensemble, starting from the crystal as relaxed in r²SCAN", "program": "VASP 6.6.1", "settings": {"compare": "elements"}, "run_in": "BEEF-vdW", "as_run": ["Energies in BEEF-vdW, by VASP. Each spread is one standard deviation over its ensemble of functionals, with the structures and densities held.", "The crystal was relaxed again in BEEF-vdW, without spin, as its ground state had no moments, and its volume grew by 2.1%."], "by_quantity": ["formation energy: BEEF-vdW, with its ensemble's spread"], "in_general": "The crystal, its elements and competing phases are relaxed in BEEF-vdW, a trained functional with an ensemble of variants (Wellendorff et al., 2012). Of our 124 nonmagnetic compounds, 65% had a measured enthalpy within one spread. BEEF-vdW's formation enthalpies were 0.18 eV per atom too shallow for insulators, 0.12 for carbides, nitrides and borides, and about right for intermetallics. The spread misses errors that all variants share, as in NiO. VASP gives the energies, their parts, forces and stresses, and ASE makes the ensemble's members from the parts. Our own scripts step the structures to their minima, take differences between phases, and work out the members' spread and shares."}, "notes": ["Energies in BEEF-vdW, by VASP. Each spread is one standard deviation over its ensemble of functionals, with the structures and densities held.", "It wasn't set against any competing phase."], "structure": {"cell": {"a": 2.938}, "sites": [["Ti", "1a", 0, 0, 0], ["Fe", "1b", 0.5, 0.5, 0.5]], "relaxed_in": "r²SCAN", "starting_structure": "a measured one from the Crystallography Open Database"}, "values": {"formation_energy_in_BEEF-vdW_in_eV_per_atom": -0.381, "spread_of_the_formation_energy_over_BEEF-vdW's_ensemble_in_eV_per_atom": 0.077}, "notes_on_the_results": {"notes": ["The crystal was relaxed again in BEEF-vdW, without spin, as its ground state had no moments, and its volume grew by 2.1%.", "Formation energy: −0.381 eV per atom, with a spread of 0.077, from hcp Ti (space group P6_3/mmc) and ferromagnetic bcc Fe (space group Im-3m)."], "on_the_method": {"uncertainty_of_the_calculation": {"formation energy": "0.08 eV per atom"}}}, "run_times": {"this_calculation": ["VASP, BEEF-vdW single point (2 atoms, 256 k-points, light settings): 14 s on 16 vCPUs (AMD EPYC).", "The learned potential PET-OMat, finite-difference Hessian to precondition DFT's relaxation, 2 runs (2 atoms): 8 to 10 s each on 4 vCPUs (AMD EPYC).", "VASP, BEEF-vdW relaxation, 2 runs (2 atoms): 38 s (2,048 k-points, 2 steps) and 85 s (4,394 k-points, 3 steps) on 16 vCPUs (AMD EPYC).", "VASP, BEEF-vdW single point with its error ensemble, 3 runs: from 23 s (2 atoms, 4,394 k-points) to 33 s (1 atom, 21×21×21 k-mesh, spin-polarised) on 16 vCPUs (AMD EPYC), summing to 86 s.", "Together these used 61 vCPU-minutes."]}}